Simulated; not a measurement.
{"formula": "Mn3Sn2V(PO4)6", "space_group": "R3", "property": "relaxed structure and formation energy", "method": {"name": "r²SCAN+U (U = 1.7 eV on Mn and 1 eV on V)", "program": "dft", "known_error": "On oxides and halides with a U in our tests, it missed measured formation enthalpies by 0.03 eV per atom and volumes by 1% on average. Its competing phases and elements may have used any of our builds. Put on one zero, their energies agreed within 0.13 meV per atom in nine of ten, but about one magnetic run in fifty ended in another state."}, "notes": ["A learned potential took the relaxation's first steps, and DFT finished it. No distortion of lower symmetry was looked for, except any that an order of spins or orbitals brings, so the crystal may be unstable against one.", "The values with spin–orbit coupling rest on a further run, with no atom moved and the spins started along c. All the others leave it out.", "The hull is built from a list of measured and predicted phases of these elements, in the same method. Most of those were relaxed by a learned potential and then loosely by DFT, which in a few left the potential's cell as it was.", "The energies of the metals with a U, and of O₂, F₂ and Cl₂, each have a shift that is fitted to measured formation enthalpies.", "A label such as Mn1 counts that element's sites, in the structure's order.", "In our tests on oxides, the gap in r²SCAN with a U missed measured ones by 0.5 eV on average, and was about as often too wide as too narrow.", "r²SCAN+U can choose the wrong magnetic order, or give one to a crystal that really has none."], "caution": "Some of these results are doubtful; see the notes after them.", "values": {"formation_energy_eV_per_atom": -2.279, "energy_above_hull_meV_per_atom": 114, "band_gap_eV": 1.02, "gap_is_direct": false, "least_direct_gap_eV": 1.04, "density_g_per_cm3": 3.73, "volume_Å3_per_atom": 12.64, "magnetic_order": "ferromagnetic", "kind_of_order_is_decided_in_this_method": false, "net_moment_μB_per_formula_unit": 14.0, "formation_energy_with_spin_orbit_eV_per_atom": -2.278, "band_gap_with_spin_orbit_eV": 1.01, "dimensions_of_bonding": 3, "is_polar": true, "nearest_neighbours_Å": {"P–O": 1.5, "Mn–O": 1.82, "V–O": 1.83, "Sn–O": 2.08}, "neighbours": {"Mn1": "6 O (3 at 1.82 and 3 at 1.93 Å) [MnO₆ octahedron, angles 85 to 95°]", "Mn2": "6 O (3 at 2.07 and 3 at 2.37 Å) [MnO₆ octahedron, uneven bonds, angles 66 to 103°]", "Mn3": "6 O (3 at 2.10 and 3 at 2.43 Å) [MnO₆ octahedron, uneven bonds, angles 65 to 103°]", "Sn1": "6 O (3 at 2.08 and 3 at 2.09 Å) [SnO₆ octahedron, angles 77 to 103°]", "Sn2": "6 O (3 at 2.47 and 3 at 2.55 Å)", "V": "6 O (3 at 1.83 and 3 at 1.98 Å) [VO₆ octahedron, angles 84 to 96°]", "P1 and P2": "4 O at 1.50 to 1.57 Å", "O1 and O5": "1 P at 1.50 Å and 1 Mn at 2.07 to 2.10 Å (P–O–Mn 140 to 141°)", "O2": "1 P at 1.55 Å, 1 Mn at 1.93 Å (P–O–Mn 138°) and 1 Sn at 2.55 Å", "O3": "1 P at 1.53 Å and 1 V at 1.83 Å (P–O–V 158°)", "O4 and O8": "1 P at 1.56 to 1.57 Å, 1 Sn at 2.08 to 2.09 Å (P–O–Sn 141 to 143°) and 1 Mn at 2.37 to 2.43 Å", "O6": "1 P at 1.52 Å and 1 Mn at 1.82 Å (P–O–Mn 154°)", "O7": "1 P at 1.56 Å, 1 V at 1.98 Å (P–O–V 138°) and 1 Sn at 2.47 Å"}, "shortest_distances_of_other_pairs_Å": {"Sn–V": 3.18, "Mn–Sn": 3.26}, "lowest_mixture_of_other_formulas": [{"formula": "Mn2P2O7", "space_group": "C2/m", "share_of_atoms": 0.382, "formation_energy_eV_per_atom": -2.459}, {"formula": "SnP2O7", "space_group": "P-1", "share_of_atoms": 0.347, "formation_energy_eV_per_atom": -2.341, "structure_is_from": "the Materials Project"}, {"formula": "Mn(VO)2(PO4)2", "space_group": "P2_1/c", "share_of_atoms": 0.208, "formation_energy_eV_per_atom": -2.49, "structure_is_by_analogy": true}, {"formula": "SnO2", "space_group": "P4_2/mnm", "share_of_atoms": 0.062, "formation_energy_eV_per_atom": -1.968, "structure_is_from": "the Materials Project"}], "energy_above_that_mixture_meV_per_atom": 114}, "structure": {"cell": {"a": 8.516, "c": 21.74}, "sites": [["Mn", "3a", 0, 0, 0], ["Mn", "3a", 0, 0, 0.1999], ["Mn", "3a", 0, 0, 0.5042], ["Sn", "3a", 0, 0, 0.3509], ["Sn", "3a", 0, 0, 0.85], ["V", "3a", 0, 0, 0.7037], ["P", "9b", 0.0028, 0.7084, 0.0965], ["P", "9b", 0.0337, 0.3686, 0.274], ["O", "9b", 0.0177, 0.2306, 0.5455], ["O", "9b", 0.0254, 0.1877, 0.9445], ["O", "9b", 0.0239, 0.1957, 0.6607], ["O", "9b", 0.0509, 0.1962, 0.2844], ["O", "9b", 0.1131, 0.6665, 0.8258], ["O", "9b", 0.1734, 0.7043, 0.711], ["O", "9b", 0.1621, 0.6831, 0.4277], ["O", "9b", 0.1897, 0.7216, 0.0831]], "relaxed_in": "r²SCAN+U (U = 1.7 eV on Mn and 1 eV on V)", "before_relaxation": {"source": "a calculated one from the Alexandria database", "space_group": "R3", "cell": {"a": 8.68, "c": 22.077}, "sites": [["Mn", "3a", 0, 0, 0], ["Mn", "3a", 0, 0, 0.2016], ["Mn", "3a", 0, 0, 0.5042], ["Sn", "3a", 0, 0, 0.3532], ["Sn", "3a", 0, 0, 0.8551], ["V", "3a", 0, 0, 0.7068], ["P", "9b", 0.0033, 0.7087, 0.0966], ["P", "9b", 0.0382, 0.3708, 0.2753], ["O", "9b", 0.0022, 0.2166, 0.5479], ["O", "9b", 0.0029, 0.1765, 0.9414], ["O", "9b", 0.0155, 0.1939, 0.663], ["O", "9b", 0.0347, 0.1892, 0.2856], ["O", "9b", 0.1199, 0.6669, 0.8239], ["O", "9b", 0.1529, 0.6826, 0.7075], ["O", "9b", 0.1564, 0.6712, 0.4288], ["O", "9b", 0.1828, 0.706, 0.0874]]}}, "notes_on_the_results": {"notes": ["Another state ties with parallel spins, which are shown by convention.", "Through its 6 O, each Mn shares a face with 1 Sn, and corners with 6 P. Through its 6 O, Sn1 shares faces with 2 Mn, and corners with 6 P. Through its 6 O, Sn2 shares faces with 1 Mn and 1 V, and corners with 6 P. Through its 6 O, V shares a face with 1 Sn, and corners with 6 P. Through its 4 O, each P shares corners with 3 Mn, 2 Sn and 1 V.", "The formation energy is relative to Mn's fitted energy, grey Sn, V's fitted energy, black P (measured enthalpies usually start from red P or else from white P, which lies higher) and O₂'s fitted energy.", "No other structure of this formula was found to lie lower.", "The magnetic order is undecided, since the lowest states are too close to rank with confidence.", "The gap depends on the order: in r²SCAN+U and on the same k-points, another state, with opposed spins and no net moment, has a gap that is 0.09 eV wider.", "Occupations of the d shells' natural orbitals, out of 1 for each spin, with U = 1.7 eV on Mn and 1 eV on V: Mn1, majority 0.99 × 3, 0.45 × 2 and minority 0.29 × 2, 0.15, 0.14 × 2; Mn2, majority 1.00 × 3, 0.99 × 2 and minority 0.07 × 2, 0.03 × 2, 0.02; Mn3, majority 1.00 × 3, 0.99 × 2 and minority 0.07 × 2, 0.03 × 2, 0.02; V, majority 0.98, 0.31 × 2, 0.23 × 2 and minority 0.27 × 2, 0.18 × 2, 0.12.", "The electrons with a U may settle in several states, and this is the lowest that a search found in this cell.", "The band gap is indirect, from the zone-boundary point k = (0, 0, 1.5) to the zone-boundary point k = (0.5, 0, 0.5). Both edges of the gap belong to the majority spin. The least direct gap within one spin lies at the zone-boundary point k = (0, 0, 1.5). Here k is in the reciprocal axes of the conventional cell."]}, "run_times": {"relaxation_and_ground_state": ["The learned potential PET-OMat, first guess at the structure, which DFT may not use (36 atoms): 13 s on 4 vCPUs (AMD EPYC).", "r²SCAN+U single point, 34 runs (spin-polarised): from 10 s (36 atoms, 32 k-points, light settings) to 46 s (72 atoms, 16 k-points, light settings) on 16 vCPUs (AMD EPYC), summing to 16 min.", "r²SCAN+U single point, 9 runs (36 atoms, 16 k-points, spin-polarised, light settings): 13 to 32 s each on 4 vCPUs (AMD EPYC), summing to 3.8 min.", "r²SCAN+U search for the lowest filling of the orbitals, 2 runs (36 atoms, 9 k-points, spin-polarised, light settings): 45 s to 3.9 min each on 4 vCPUs (AMD EPYC).", "r²SCAN+U relaxation (36 atoms, 50 k-points, spin-polarised, 15 steps): 92 s on 16 vCPUs (AMD EPYC).", "r²SCAN+U single point with band energies, 4 runs (36 atoms, spin-polarised): from 21 s (16 k-points, bands at 12 k-points) to 83 s (98 k-points, bands at 26 k-points) on 16 vCPUs, summing to 3.6 min.", "r²SCAN+U+SOC single point with band energies (36 atoms, 16 k-points, bands at 12 k-points): 42 s on 16 vCPUs (AMD EPYC).", "Together these used 6.4 vCPU-hours."]}}